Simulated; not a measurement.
{"formula": "Ba2Sr6Ca", "space_group": "C2/m", "property": "plasma frequency and Fermi velocity", "method": {"name": "r²SCAN", "program": "The DFT code and BoltzTraP2 26.3.1", "known_error": "In our tests on 28 metals, its plasma frequencies missed the measured ones by 13% in the median and were mostly too high, most of all in the magnets Fe and FeSn, at 1.7 and 2.6 times the measured."}, "notes": ["BoltzTraP2 interpolated the bands from 7144 irreducible k-points. The sums over the Fermi surface are at 300 K, without spin–orbit coupling. The plasma frequency is Drude's, unscreened. All electrons are taken to have one mean free path λ, which isn't calculated. Correlations that make electrons heavier are left out.", "These are the figures of the magnetic order that is given, and can change much with that order.", "The remaining notes are on the crystal's structure and ground state.", "r²SCAN can give a metal moments that are too large, or that the real one lacks, and can choose the wrong order."], "caution": "The crystal's structure or ground state is in some doubt; see the notes after the results.", "values": {"plasma_frequency_eV": 0.62, "rms_fermi_velocity_1e5_m_per_s": 1.94, "resistivity_times_mean_free_path_1e-16_ohm_m2": 294, "lowest_plasma_frequency_eV": 0.4, "highest_plasma_frequency_eV": 0.73, "resistivity_times_mean_free_path_along_best_axis_1e-16_ohm_m2": 214, "resistivity_times_mean_free_path_along_worst_axis_1e-16_ohm_m2": 540, "spin_polarisation_of_current_percent": -43}, "structure": {"cell": {"a": 16.008, "b": 4.727, "c": 14.331, "beta": 107.41}, "sites": [["Ba", "4i", 0.3353, 0, 0.4374], ["Sr", "4i", -0.0064, 0, 0.6761], ["Sr", "4i", 0.3405, 0, 0.1056], ["Sr", "4i", 0.3368, 0, 0.7947], ["Ca", "2a", 0, 0, 0]], "relaxed_in": "r²SCAN", "starting_structure": "a calculated one from the Alexandria database"}, "ground_state": {"method": "r²SCAN", "program": "dft", "energy_above_hull_meV_per_atom": null, "magnetic_order": "ferrimagnetic"}, "notes_on_the_results": {"notes": ["The plasma frequency is 0.73 eV along b, 0.67 at 5° from c and 0.40 at 5° from the normal to the bc plane, with a root mean square of 0.62.", "The resistivity times λ is 214 × 10⁻¹⁶ Ω m² along b, 272 at 6° from c and 540 at 6° from the normal to the bc plane, with a harmonic mean of 294.", "The mean plasma frequency is 0.33 eV for the majority spin and 0.52 eV for the minority spin, which add in squares. In these sums the two spins have 0.11 and 0.11 states per eV and atom, with root-mean-square velocities of 1.46 and 2.33 × 10⁵ m/s. With one relaxation time, the current's spin polarisation is 43%, in favour of the minority spin.", "The remaining notes are on the crystal's structure and ground state.", "The crystal's relaxation moved far from the starting structure.", "The spin density's absolute value adds up to 4.87 μB per formula unit, and the moments within atomic spheres, without their signs, to 0.11. Before it's relaxed, this state lies 32 meV per atom below the one without spin. DFT often gives a crystal a spread spin that the real one lacks, so that spin, and any gap that it opens, may not be real.", "In its magnetic order, a distortion shifts atoms by up to 0.01 Å, which is averaged out in the structure that is given.", "The energy above the hull has no value, since the competing phases weren't searched for spins that no one atom holds, which could lower them too."]}, "run_times": {"this_property": ["r²SCAN single point with band energies, 2 runs (9 atoms, 180 k-points, spin-polarised): 16 min (bands at 50 k-points) and 19 min (bands at 137 k-points) on 4 vCPUs (Intel Xeon).", "r²SCAN single point with band energies, 30 runs (9 atoms, 180 k-points, spin-polarised): from 4.4 min (bands at 792 k-points) to 13 min (bands at 1,020 k-points) on 16 vCPUs (Intel Xeon), summing to 3.8 h.", "BoltzTraP2, band interpolation and Boltzmann transport, 4 runs (9 atoms, 18 bands): from 2 s (307 irreducible k-points) to 10 s (841 irreducible k-points) on 4 vCPUs (AMD EPYC), summing to 20 s.", "BoltzTraP2, band interpolation and Boltzmann transport (9 atoms, 18 bands, 2,378 irreducible k-points): 56 s on 16 vCPUs (AMD EPYC).", "BoltzTraP2, band interpolation and Boltzmann transport (9 atoms, 18 bands, 7,144 irreducible k-points): 2.1 min on 32 vCPUs (AMD EPYC).", "Together these used 64 vCPU-hours."]}}